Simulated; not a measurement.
{"material": "amorphous Si₆₁Zr₃₉ oxide", "nominal_atomic_percent": {"O": 66.67, "Si": 20.33, "Zr": 13.0}, "how_its_cells_were_made": "The learned potential PET-MAD-S 1.6 cooled 6 melts of about 100 atoms (starting temperature 3700 to 4200 K) at 82 to 93 K/ps, with its pressure corrected to DFT's, to 45% of their starting temperature, and then to 300 K in a few ps. VASP, in r²SCAN+rVV10 without spin, then relaxed each glass's atoms and volume at 0 K. Springs kept the hot anions from pairing. So fast a quench leaves more disorder than a real glass has, and the composition may really crystallise or unmix.", "cell": "Number 4 of 6. One cell's values scatter about the glass's.", "atoms_in_the_cell": {"O": 66, "Si": 20, "Zr": 13}, "structure": {"method": "A learned potential's quench, last relaxed in r²SCAN+rVV10 by our DFT code.", "cubic_cell_side_angstrom": 11.154, "positions_angstrom": {"O": [[6.15, 10.25, 6.25], [5.7, 1.62, 5.13], [9.28, 1.12, 0.38], [5.48, 3.25, 7.45], [0.25, 9.38, 6.27], [5.94, 10.36, 3.59], [3.29, 5.4, 4.97], [4.53, 8.62, 7.56], [2.89, 10.81, 4.08], [9.17, 7.6, 1.5], [7.56, 1.27, 7.51], [1.63, 10.7, 8.93], [4.2, 5.1, 2.33], [1.15, 0.65, 5.83], [2.88, 2.35, 4.91], [6.04, 3.66, 3.56], [1.07, 4.96, 8.47], [2.55, 5.77, 10.57], [9.69, 5.27, 1.74], [10.31, 2.79, 2.14], [0.93, 8.18, 4.02], [5.93, 10.31, 8.73], [9.98, 5.67, 7.62], [6.48, 6.16, 2.68], [6.34, 4.28, 0.93], [5.52, 7.65, 5.26], [3.99, 8.54, 3.27], [9.78, 0.4, 6.39], [9.56, 4.75, 4.0], [8.22, 10.28, 2.25], [9.58, 0.65, 9.01], [7.15, 8.04, 7.3], [10.58, 3.33, 10.65], [0.48, 9.27, 1.62], [5.72, 5.85, 6.92], [10.71, 10.63, 4.05], [2.69, 7.58, 1.35], [1.11, 6.84, 6.5], [9.16, 8.05, 4.04], [9.3, 6.01, 10.37], [5.38, 2.53, 10.41], [4.12, 1.17, 8.59], [7.84, 6.12, 5.35], [5.65, 8.19, 0.66], [5.89, 4.92, 9.49], [0.37, 6.57, 0.6], [3.16, 3.58, 9.28], [2.68, 2.44, 2.21], [0.11, 4.42, 5.92], [3.89, 10.0, 10.35], [10.41, 10.06, 10.67], [8.0, 2.95, 5.18], [2.45, 10.89, 1.4], [5.96, 0.11, 1.18], [9.7, 2.84, 7.59], [3.76, 0.12, 6.31], [7.82, 10.28, 10.46], [0.69, 1.28, 0.66], [0.92, 4.54, 3.07], [7.89, 3.39, 10.17], [7.8, 4.6, 7.72], [2.79, 8.51, 5.75], [3.39, 5.94, 8.08], [1.63, 8.28, 10.2], [7.32, 1.44, 3.06], [3.03, 1.55, 10.89]], "Si": [[5.78, 4.68, 2.37], [6.72, 6.95, 6.15], [6.81, 2.39, 4.27], [3.92, 2.26, 9.78], [6.4, 3.77, 10.55], [9.93, 6.46, 0.6], [1.8, 7.06, 0.06], [9.16, 1.29, 7.6], [2.57, 5.05, 9.12], [10.46, 2.18, 0.62], [2.29, 1.35, 1.14], [9.19, 11.08, 10.4], [1.18, 8.23, 5.62], [0.36, 5.49, 7.1], [2.64, 0.8, 5.26], [6.88, 11.14, 2.51], [10.53, 4.26, 2.77], [11.0, 10.85, 5.62], [6.2, 4.59, 7.91], [6.06, 9.24, 7.52]], "Zr": [[2.72, 3.93, 3.67], [5.69, 1.27, 7.06], [3.47, 10.32, 8.49], [2.1, 9.32, 2.77], [4.68, 9.75, 4.9], [8.5, 6.44, 3.28], [3.74, 6.72, 6.33], [9.43, 4.3, 9.3], [4.64, 7.25, 1.98], [9.17, 4.31, 6.08], [5.89, 9.96, 10.88], [9.88, 9.35, 2.7], [1.19, 10.15, 10.79]]}}, "density": {"method": "The volume that VASP's r²SCAN+rVV10 gave after the learned potential's quench.", "known_error": "It was 4% from the measured density (root mean square) in 45 oxide glasses and dense films.", "g_per_cm3": 3.35}, "thermal_conductivity": {"method": "Calculated by the harmonic theory of Allen and Feldman, in r²SCAN+rVV10 without spin, by our plane-wave PAW DFT code. That relaxed the cell's atoms again at its volume, to 0.003 eV/Å, and found its force constants by perturbation theory, at 500 eV and Γ. They were interpolated to 4×4×4 wavevectors, with the long-ranged forces of the Born charges. A mode's diffusivity sums its couplings to the others by the heat flux, and we gave that sum's delta function a Gaussian's standard deviation of 1.4 meV, which is four spacings of the lower half of the modes. The modes have Bose–Einstein statistics, and the structure is frozen at every temperature. Anharmonicity, the long free paths of sound waves, any electrons' heat and a film's interfaces are left out.", "known_error": "It usually reads low, and it failed its check on films. For about 55 bulk oxide glasses at room temperature, it gave a median 0.8 of the measured value, and 0.65 to 1.1 for eight in ten. About a quarter of those were measured as diffusivities, which we multiplied by our own heat capacities. For 19 oxide and nitride films the median was 0.8 too, but that range was 0.5 to 1.6, and it predicted the changes between one laboratory's films no better than assuming none. In–Zn and In–Ga–Zn oxides read 0.45 to 0.75, and no oxide of Hf or Zr could be checked. Other temperatures are nearly unchecked, and the cold values can be much lower still, as Si₃N₄'s was at 100 K.", "at_300_k_w_per_m_k": 0.772, "along_x_y_and_z_at_300_k_w_per_m_k": [0.723, 0.775, 0.819], "by_temperature_w_per_m_k": {"100 K": 0.422, "150 K": 0.562, "200 K": 0.655, "250 K": 0.722, "300 K": 0.772, "400 K": 0.841, "500 K": 0.884, "600 K": 0.912}}, "dielectric_response": {"method": "Perturbation theory in r²SCAN+rVV10 by our DFT code, on a shifted 2×2×2 mesh, with the ions' part from the harmonic modes at Γ. One soft mode can dominate that part in a cell.", "known_error": "These weren't themselves checked against measurements. In 356 oxide cells both constants were a median 2% above those of a method in VASP, whose static constant erred by about 25% against measured oxides. That one was 1.6 to 1.8 times too high for five of nine films with much La or Zr, and only 0.4 to 0.6 of the four highest measured constants, those of Nb₂O₅, SrTa₂O₆, LaLuO₃ and a bismuth borate.", "electronic_dielectric_constant": 2.95, "static_dielectric_constant": 8.08, "mean_born_charges_e": {"O": -1.96, "Si": 3.48, "Zr": 4.61}}, "run_times": ["r²SCAN+rVV10 relaxation, perturbation theory with a field and Allen–Feldman sums in our DFT code (99 atoms): 459 s on 16 vCPUs (AMD EPYC)."]}